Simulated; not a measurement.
{"formula": "UAs2", "space_group": "P4/nmm", "property": "relaxed structure and ground state", "method": {"name": "vdW-DF-cx", "program": "VASP 6.6.1", "in_general": "The crystal is relaxed with density functional theory in VASP, a plane-wave PAW code, using vdW-DF-cx, a nonlocal van der Waals functional, with spin. DFT starts from a learned potential's guess (PET-MAD or PET-OMat) where that lies near the starting structure, and from the starting structure too where the guess goes far. A few collinear magnetic orders are tried wherever a moment survives, and the relaxation keeps the starting symmetry unless such an order lowers it. All this is at 0 K, for perfectly ordered crystals, without zero-point energy, spin–orbit coupling or a Hubbard U. VASP gives the energies, forces and stresses, and our own optimiser moves the atoms and the cell, with the stress corrected for the finite cutoff.", "caveats": ["The moments on uranium are the spins alone, without the orbital moment, which opposes the spin and is usually as large or larger. The real moments on uranium, and their order, may be quite different, and in many such metals they vanish.", "Spin–orbit coupling, which is left out, splits the 5f bands of uranium, and DFT can miss strong correlation in them, so the real states at the Fermi level may be quite different.", "A partly filled f shell can have several states, which VASP didn't search, so this one may not be the lowest. We haven't tested this functional against measurements on such crystals."]}, "notes": ["The moments on uranium are the spins alone, without the orbital moment, which opposes the spin and is usually as large or larger. The real moments on uranium, and their order, may be quite different, and in many such metals they vanish.", "Uranium has no stable isotope, so this crystal is radioactive.", "A partly filled f shell can have several states, which VASP didn't search, so this one may not be the lowest. We haven't tested this functional against measurements on such crystals."], "values": {"volume_Å3_per_atom": 20.43, "density_g_per_cm3": 10.51, "formation_energy_eV_per_atom": -0.657, "band_gap_eV": 0.0, "magnetic_order": "antiferromagnetic", "net_spin_moment_μB_per_formula_unit": 0.0, "largest_atomic_spin_moment_μB": 1.4}, "structure": {"origin_choice": 2, "cell": {"a": 3.926, "c": 7.956}, "sites": [["U", "2c", 0.25, 0.25, 0.2838], ["As", "2a", 0.75, 0.25, 0], ["As", "2c", 0.25, 0.25, 0.6437]], "relaxed_in": "vdW-DF-cx", "starting_structure": "a measured one from the Crystallography Open Database", "before_relaxation": {"space_group": "P4/nmm", "origin_choice": 2, "cell": {"a": 3.954, "c": 8.116}, "sites": [["U", "2c", 0.25, 0.25, 0.2827], ["As", "2a", 0.75, 0.25, 0], ["As", "2c", 0.25, 0.25, 0.641]]}}, "measured": ["Measured at an unlisted temperature: a = 3.954 Å and c = 8.116 Å (Journal de Physique (Paris) 26, 561, 1965; COD 1541347). The relaxed volume is 3.4% smaller. In the measured cell, the relaxed fractional coordinates put every atom within 0.03 Å of its measured place."], "notes_on_the_results": {"notes": ["Relaxed UAs₂: space group P4/nmm, 6 atoms in the primitive cell, 20.43 Å³ per atom, 10.51 g/cm³", "Neighbours: U has 9 As (4 at 2.84, 1 at 2.86 and 4 at 2.99 Å). As1 has 4 As at 2.78 Å and 4 U at 2.99 Å. As2 has 5 U (4 at 2.84 and 1 at 2.86 Å). The shortest U–U distance is 3.93 Å.", "Formation energy: −0.657 eV per atom, from α-U (space group Cmcm) and grey As (space group R-3m).", "Magnetism: antiferromagnetic, with no net moment. Spins are parallel out to 4.42 Å, and opposed in all of the U–U pairs at 5.30 Å and in none at 5.55 Å. The spins form (001) layers 3.4 to 4.5 Å apart, two up and two down. The moments within atomic spheres, whose radii are about 0.4 of each atom's shortest bond and so grow with it, are U ±1.40, As2 ±0.07 μB.", "This is the lowest state found from seven collinear starts. On the structure relaxed from parallel spins, rougher runs with fewer k-points give the states these energies in meV per U, by the share of U–U pairs that are opposed: this order (none at 3.92 Å, none at 4.43 Å and all at 5.31 Å), −5.5; parallel, 0; none at 3.92 Å, all at 4.43 Å and all at 5.31 Å, +11.9; none at 3.92 Å, all at 4.43 Å and none at 5.31 Å, +12.7; all at 3.92 Å, half at 4.43 Å and half at 5.31 Å, +44. With each relaxed and with the full k-points, this state lies 6.7 meV per U below parallel spins. The list leaves out further states, from +55 up.", "Band gap (vdW-DF-cx): none, so it is a metal. The density of states at the Fermi level, averaged over about 0.1 eV, is 1.66 per eV per atom. Spin–orbit coupling, which is left out, splits the 5f bands of uranium, and DFT can miss strong correlation in them, so the real states at the Fermi level may be quite different."]}, "run_times": {"this_calculation": ["VASP, vdW-DF-cx single point, 12 runs: from 30 s (6 atoms, 192 k-points, light settings) to 4.4 min (12 atoms, 196 k-points, spin-polarised) on 16 vCPUs, summing to 22 min.", "The learned potential PET-OMat, finite-difference Hessian to precondition DFT's relaxation, 4 runs: from 9 s (6 atoms) to 10 s (12 atoms) on 4 vCPUs (AMD EPYC), summing to 38 s.", "VASP, vdW-DF-cx relaxation, 4 runs (spin-polarised): from 3.0 min (6 atoms, 192 k-points, 4 steps) to 14 min (12 atoms, 90 k-points, 3 steps) on 16 vCPUs (AMD EPYC), summing to 27 min.", "VASP, vdW-DF-cx single point with band energies (12 atoms, 196 k-points, bands at 75 k-points, spin-polarised): 7.8 min on 16 vCPUs (AMD EPYC).", "Together these used 15 vCPU-hours."]}}